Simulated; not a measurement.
{"formula": "HfZrTiNi3PdAs4", "space_group": "Pm", "property": "Seebeck coefficient against doping and temperature", "of": {"carriers": "electrons"}, "method": {"name": "Boltzmann equation at a constant relaxation time, on HSE06's bands with spin–orbit coupling, as our own script fitted them to its levels and r²SCAN's", "program": "The DFT code and BoltzTraP2 26.3.1", "known_error": "In our tests on five undoped semimetals at 300 K, it had the wrong sign in two, and missed the measured coefficients by 8 to 79 μV/K, while it gave another, Fe₂VAl, a false gap of about 1 eV. In later tests with the DFT code on ScAs and WSi₂, whose bands overlap by over 1 eV, it had the right signs, and missed their small coefficients by up to 7 μV/K. Our only test on a doped crystal whose bands overlap by over 0.1 eV in r²SCAN was Cu₃SbSe₄, which is really a semiconductor, and there it missed measured coefficients by up to 370 μV/K."}, "notes": ["BoltzTraP2 interpolated the bands from 652 k-points that symmetry leaves distinct, and misses further points near the edges by about 3 meV.", "Each mass is that of one parabolic band with as many electrons and the same conductivity or Seebeck coefficient. Those are of the electrons alone, and count the undoped crystal's own among them.", "The values without an axis are for grains of all orientations side by side. In so low a symmetry the axes are the conductivity's principal ones, which are found anew at each doping and temperature.", "While one sign of carrier conducts, the coefficient depends on how the relaxation time changes with energy, and not on its length. The second set of values has scattering in proportion to the density of states, which in doped crystals missed measurements by more, nearly always falling short, and sometimes had the wrong sign. Among undoped semimetals it had the measured sign in CoSi, NbP, NbAs, TaAs and ScAs, but on r²SCAN's bands not in Fe₂VAl.", "Doping only moves the Fermi level in the static crystal's bands, which is crude at 10²¹ per cm³. Phonon drag and polarons are left out, and whether the crystal can be so doped or so heated isn't calculated."], "caution": "Some of these results are doubtful; see the notes after them.", "structure": {"cell": {"a": 6.394, "b": 3.782, "c": 7.291, "beta": 90.4}, "sites": [["Hf", "1a", 0, 0, 0], ["Zr", "1b", 0.0674, 0.5, 0.3845], ["Ti", "1b", 0.555, 0.5, 0.5058], ["Ni", "1a", 0.3765, 0, 0.2559], ["Ni", "1a", 0.9144, 0, 0.6367], ["Ni", "1b", 0.1605, 0.5, 0.7535], ["Pd", "1b", 0.6771, 0.5, 0.1177], ["As", "1a", 0.2943, 0, 0.5904], ["As", "1a", 0.7632, 0, 0.3341], ["As", "1b", 0.292, 0.5, 0.0623], ["As", "1b", 0.7735, 0.5, 0.7899]], "relaxed_in": "r²SCAN", "starting_structure": "a calculated one from the Open Quantum Materials Database"}, "values": {"net_doping_per_cm3": [1e+18, 1e+19, 1e+20, 1e+21], "seebeck_coefficient_microvolt_per_K": {"300 K": [-5, -5, -10, -46], "600 K": [-9, -10, -21, -72], "900 K": [-13, -14, -23, -73]}, "seebeck_coefficient_with_scattering_by_density_of_states_microvolt_per_K": {"300 K": [11, 12, 14, 22], "600 K": [15, 15, 17, 28], "900 K": [18, 18, 20, 31]}, "seebeck_coefficient_by_axis_microvolt_per_K": {"best conducting": {"300 K": [4, 4, 1, -37], "600 K": [16, 15, 6, -49], "900 K": [26, 26, 18, -37]}, "second": {"300 K": [-20, -21, -26, -54], "600 K": [-44, -45, -54, -87], "900 K": [-65, -66, -73, -99]}, "third": {"300 K": [-7, -9, -20, -50], "600 K": [-29, -30, -44, -91], "900 K": [-52, -53, -61, -103]}}, "conductivity_over_relaxation_time_1e18_per_ohm_m_s": {"300 K": [18, 18, 18, 32], "600 K": [20, 20, 20, 31], "900 K": [23, 23, 24, 31]}, "conductivity_over_relaxation_time_by_axis_1e18_per_ohm_m_s": {"best conducting": {"300 K": [29, 29, 28, 39], "600 K": [32, 32, 31, 39], "900 K": [38, 38, 37, 40]}, "second": {"300 K": [15, 15, 16, 36], "600 K": [17, 17, 18, 34], "900 K": [19, 20, 20, 32]}, "third": {"300 K": [8.7, 8.7, 9.0, 21], "600 K": [11, 11, 11, 21], "900 K": [13, 13, 13, 21]}}, "undoped_seebeck_coefficient_microvolt_per_K": {"300 K": -5, "600 K": -9, "900 K": -13}, "undoped_seebeck_coefficient_with_scattering_by_density_of_states_microvolt_per_K": {"300 K": 11, "600 K": 15, "900 K": 18}, "undoped_seebeck_coefficient_by_axis_microvolt_per_K": {"best conducting": {"300 K": 4, "600 K": 16, "900 K": 26}, "second": {"300 K": -20, "600 K": -44, "900 K": -65}, "third": {"300 K": -7, "600 K": -29, "900 K": -52}}, "undoped_conductivity_over_relaxation_time_1e18_per_ohm_m_s": {"300 K": 18, "600 K": 20, "900 K": 23}, "undoped_conductivity_over_relaxation_time_by_axis_1e18_per_ohm_m_s": {"best conducting": {"300 K": 29, "600 K": 32, "900 K": 38}, "second": {"300 K": 15, "600 K": 17, "900 K": 19}, "third": {"300 K": 8.7, "600 K": 11, "900 K": 13}}, "undoped_carriers_of_each_sign_per_cm3": {"300 K": 1.4e+20, "600 K": 2.1e+20, "900 K": 3.3e+20}, "fermi_level_above_the_conduction_band_bottom_eV": {"300 K": [0.12, 0.12, 0.15, 0.29], "600 K": [0.11, 0.11, 0.13, 0.26], "900 K": [0.1, 0.1, 0.11, 0.23]}, "conductivity_mass_in_electron_masses": {"300 K": [0.46, 0.46, 0.51, 0.88], "600 K": [0.61, 0.62, 0.65, 1.0], "900 K": [0.87, 0.87, 0.9, 1.2]}, "seebeck_mass_in_electron_masses": {"300 K": [0.72, 0.73, 0.77, 1.7], "600 K": [0.98, 0.98, 1.0, 1.7], "900 K": [1.3, 1.3, 1.3, 1.7]}, "highest_power_factor_over_relaxation_time_1e10_W_per_m_K2_s": {"300 K": 6.9, "600 K": 16, "900 K": 16}, "doping_at_that_power_factor_per_cm3": {"300 K": 1e+21, "600 K": 1e+21, "900 K": 1e+21}, "seebeck_coefficient_at_that_power_factor_microvolt_per_K": {"300 K": -46, "600 K": -72, "900 K": -73}, "overlap_of_these_bands_eV": 0.26}, "ground_state": {"method": "r²SCAN", "program": "dft", "energy_above_hull_meV_per_atom": 21, "magnetic_order": "none"}, "notes_on_the_results": {"notes": ["The bands are r²SCAN's, corrected by a fit to HSE06's own levels at 57 k-points. Near the edges the fit misses a point that is left out of it by about 17 meV, on average.", "The bands have an overlap of 0.26 eV, against an overlap of 0.19 eV in r²SCAN with spin–orbit coupling. A narrow gap or an overlap can change much with the method, and these results with it.", "Within 0.3 eV of their bottom, the conduction bands have minima at a point near k = (0.18, 0, 0.48) (2 valleys) and at a point near k = (0.5, 0.35, −0.5) (2 valleys, in one spin–orbit branch, 0.30 eV higher). Here k is in the reciprocal axes of the conventional cell. Valleys with a barrier of under 15 meV between them count as one. Where the coupling parts the spins, a valley that is named for a point may lie beside it.", "If the real crystal has a gap, even HSE06 may leave it too narrow or closed, since the structure was relaxed without one, which can move the bonds that set it.", "The undoped crystal's own electrons and holes change the coefficient by 10 μV/K or more up to 10²⁰ per cm³ at 300 K, up to 10²¹ at 600 K and up to 10²¹ at 900 K, and the second set's often at heavier doping and lower temperature too. Those values hang on the overlap, and on giving electrons and holes the same relaxation time.", "The undoped values hang on the overlap, and the coefficient above all on the assumption that electrons and holes have the same relaxation time. At 300, 600 and 900 K the two sets disagree even in its sign, so the bands alone don't settle it.", "The highest power factor is sought among the dopings of 10¹⁷ to 10²¹ per cm³ that give the coefficient the carriers' own sign, and leave the Fermi level within 0.5 eV of the overlap. At 300, 600 and 900 K it is still rising at one of those limits. At 300, 600 and 900 K its coefficient is under 100 μV/K in size, so the carriers' own conduction of heat would leave a poor thermoelectric."]}, "run_times": {"this_property": ["r²SCAN+SOC single point with band energies, 14 runs (11 atoms, 288 k-points): from 49 s (bands at 73 k-points) to 2.4 min (bands at 67 k-points) on 16 vCPUs, summing to 23 min.", "Gaussian-process model of a hybrid's correction to the bands, 4 runs: 3 to 4 s each on 4 vCPUs (AMD EPYC), summing to 15 s.", "HSE06+SOC single point with band energies, 7 runs (11 atoms, 45 k-points, bands at 6 k-points, light settings): 87 s to 5.2 min each on 32 vCPUs, summing to 21 min.", "BoltzTraP2, band interpolation and Boltzmann transport (11 atoms, 18 bands, 652 irreducible k-points): 39 s on 4 vCPUs (AMD EPYC).", "BoltzTraP2, band interpolation and search for valleys (11 atoms, 18 bands, 652 irreducible k-points): 27 s on 4 vCPUs (AMD EPYC).", "Together these used 17 vCPU-hours."]}}